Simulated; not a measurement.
{"material": "amorphous Ge₃₆As₂₇P₇Te₃₀", "nominal_atomic_percent": {"As": 27.0, "Ge": 36.0, "P": 7.0, "Te": 30.0}, "how_its_cells_were_made": "A learned potential (a NEP) cooled 6 melts of about 100 atoms (starting temperature 1200 K) at 0.7 K/ps, under 0.3 GPa, and another, PET-MAD, annealed them. VASP, in r²SCAN+rVV10 without spin, then relaxed each glass's atoms and volume at 0 K. The melts were cooled under a load, which was chosen to bring six trial glasses near their measured densities. So fast a quench leaves more disorder than a real glass has, and the composition may really crystallise or unmix.", "cell": "Number 4 of 6. One cell's values scatter about the glass's.", "atoms_in_the_cell": {"As": 27, "Ge": 36, "P": 7, "Te": 30}, "structure": {"method": "A learned potential's quench, last relaxed in r²SCAN+rVV10 by our DFT code.", "cubic_cell_side_angstrom": 14.149, "positions_angstrom": {"As": [[3.52, 9.66, 0.26], [12.47, 7.19, 1.66], [4.25, 13.87, 9.87], [3.75, 8.08, 3.43], [0.7, 1.88, 10.1], [11.52, 8.45, 5.16], [10.08, 13.24, 5.8], [9.56, 13.23, 9.95], [13.5, 0.93, 5.93], [13.38, 0.08, 10.8], [9.45, 5.87, 3.47], [13.72, 9.17, 0.78], [2.05, 6.58, 2.3], [9.74, 1.54, 5.1], [12.2, 13.35, 7.14], [6.85, 11.6, 7.91], [11.33, 4.4, 2.69], [12.63, 4.98, 11.76], [5.29, 10.31, 10.85], [10.51, 8.18, 2.86], [5.7, 6.59, 3.11], [4.12, 9.26, 8.93], [5.93, 5.23, 7.08], [12.49, 4.6, 4.93], [2.47, 13.09, 12.52], [6.25, 12.46, 10.19], [5.09, 12.43, 6.39]], "Ge": [[4.01, 0.0, 0.1], [2.67, 1.74, 4.45], [10.65, 6.18, 5.59], [8.53, 13.41, 7.73], [3.48, 4.37, 7.51], [9.82, 2.5, 2.72], [12.62, 1.41, 12.86], [13.32, 3.77, 9.71], [2.16, 9.05, 10.54], [12.98, 8.79, 12.49], [9.84, 10.06, 13.61], [3.19, 10.72, 12.15], [5.21, 1.79, 10.8], [0.08, 7.58, 10.52], [10.7, 10.88, 9.55], [4.67, 7.82, 13.25], [6.32, 2.76, 4.16], [3.37, 11.05, 7.46], [0.24, 10.16, 7.01], [5.1, 6.02, 10.08], [11.73, 2.63, 6.14], [0.97, 13.92, 2.03], [1.78, 6.16, 13.06], [11.54, 0.27, 9.24], [5.66, 7.76, 6.8], [8.8, 12.66, 1.97], [1.25, 9.94, 3.58], [5.18, 4.84, 4.78], [6.13, 10.67, 0.41], [4.74, 0.43, 7.57], [7.1, 1.3, 7.54], [8.19, 8.27, 7.99], [0.87, 2.0, 7.65], [11.94, 13.56, 0.29], [4.63, 13.44, 2.5], [7.04, 7.95, 12.43]], "P": [[3.3, 7.18, 11.47], [3.14, 2.0, 6.84], [2.29, 9.65, 5.88], [4.93, 0.94, 4.17], [3.29, 7.71, 5.71], [1.64, 8.09, 0.48], [7.93, 2.81, 5.93]], "Te": [[10.96, 7.33, 13.39], [8.02, 12.34, 13.53], [2.28, 1.76, 1.02], [5.76, 1.73, 13.33], [8.95, 9.06, 10.56], [11.94, 11.18, 11.94], [0.2, 3.52, 13.16], [7.47, 3.49, 1.99], [13.4, 11.28, 4.85], [9.64, 0.84, 0.68], [10.97, 2.83, 8.75], [2.43, 12.76, 3.88], [7.52, 2.43, 9.85], [1.23, 12.13, 8.51], [12.74, 0.47, 2.63], [7.77, 8.48, 0.76], [7.22, 5.45, 11.68], [9.61, 9.92, 6.35], [10.7, 3.2, 12.15], [11.08, 11.05, 1.7], [3.56, 3.79, 10.3], [7.24, 8.07, 4.62], [12.97, 8.35, 8.25], [9.67, 6.03, 7.99], [2.63, 4.49, 4.55], [6.08, 11.33, 3.01], [4.05, 5.53, 0.32], [0.72, 12.16, 0.09], [0.37, 4.7, 7.61], [0.06, 7.42, 4.04]]}}, "density": {"method": "The volume that VASP's r²SCAN+rVV10 gave after the learned potential's quench.", "known_error": "It was about 4% under the measured density in 32 chalcogenide glasses and films.", "g_per_cm3": 5.09}, "thermal_conductivity": {"method": "Calculated by the harmonic theory of Allen and Feldman, in r²SCAN+rVV10 without spin, by our plane-wave PAW DFT code. That relaxed the cell's atoms again at its volume, to 0.003 eV/Å, and found its force constants by perturbation theory, at 300 eV and Γ. They were interpolated to 4×4×4 wavevectors. The long-ranged forces of the Born charges are left out in this cell, where the filled and empty levels at that k-point, which may be a defect's, lie within 0.5 eV, and the levels there are smeared by 0.05 eV. A mode's diffusivity sums its couplings to the others by the heat flux, and we gave that sum's delta function a Gaussian's standard deviation of 0.42 meV, which is four spacings of the lower half of the modes. The modes have Bose–Einstein statistics, and the structure is frozen at every temperature. Anharmonicity, the long free paths of sound waves, any electrons' heat and a film's interfaces are left out.", "known_error": "It usually reads low, and it failed its check on changes. For about 35 chalcogenide glasses and films at room temperature, it gave a median of about 0.75 of the measured value, and 0.6 to 1.15 for eight in ten. Most bulk selenides read about 0.7, as did Ge₂Sb₂Te₅, the best-measured film, while one laboratory's films and two Te-rich glasses mostly read high. It followed the changes among bulk Ge–Ga–Se glasses, but among like tellurides it did worse than assuming none. Other temperatures are unchecked, and many such glasses soften or crystallise below 600 K.", "at_300_k_w_per_m_k": 0.159, "along_x_y_and_z_at_300_k_w_per_m_k": [0.172, 0.156, 0.15], "by_temperature_w_per_m_k": {"100 K": 0.144, "150 K": 0.153, "200 K": 0.157, "250 K": 0.158, "300 K": 0.159, "400 K": 0.16, "500 K": 0.161, "600 K": 0.161}}, "run_times": ["r²SCAN+rVV10 relaxation, perturbation theory and Allen–Feldman sums in our DFT code (100 atoms): 805 s on 16 vCPUs (AMD EPYC)."]}